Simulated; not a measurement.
{"formula": "Ca3ZnGa", "space_group": "Cmcm", "property": "relaxed structure and formation energy", "method": {"name": "r²SCAN", "program": "dft", "known_error": "On alloys and other crystals with few anions or none in our tests, it missed measured formation enthalpies by 0.05 eV per atom and volumes by 1.5% on average. Its competing phases and elements may have used any of our builds. Put on one zero, their energies agreed within 0.13 meV per atom in nine of ten, but about one magnetic run in fifty ended in another state."}, "notes": ["A learned potential took the relaxation's first steps, and DFT finished it. No distortion of lower symmetry was looked for, except any that an order of spins or orbitals brings, so the crystal may be unstable against one.", "The hull is built from a list of measured and predicted phases of these elements, in the same method. Most of those were relaxed by a learned potential and then loosely by DFT, which in a few left the potential's cell as it was.", "The states at the Fermi level are averaged over about 0.1 eV.", "A label such as Ca1 counts that element's sites, in the structure's order.", "The formation energy is relative to fcc Ca, hcp Zn and α-Ga.", "Our list of phases has no other structure of this formula, so none was compared."], "values": {"formation_energy_eV_per_atom": -0.32, "energy_above_hull_meV_per_atom": 31, "cohesive_energy_eV_per_atom": 2.43, "band_gap_eV": 0.0, "states_at_fermi_level_per_eV_per_atom": 0.58, "unenhanced_sommerfeld_coefficient_mJ_per_K2_per_mol_of_atoms": 1.37, "density_g_per_cm3": 3.05, "volume_Å3_per_atom": 27.8, "magnetic_order": "none", "dimensions_of_bonding": 3, "is_polar": false, "nearest_neighbours_Å": {"Ca–Ga": 3.12, "Ca–Zn": 3.13}, "neighbours": {"Ca1": "2 Ga at 3.13 Å, 2 Zn at 3.13 Å and 9 Ca at 3.56 to 4.06 Å", "Ca2": "4 Zn (2 at 3.18 and 2 at 3.19 Å), 4 Ga (2 at 3.18 and 2 at 3.19 Å) and 6 Ca (2 at 3.56 and 4 at 3.69 Å)", "Ca3": "2 Ga at 3.12 Å, 2 Zn at 3.13 Å and 9 Ca at 3.56 to 4.07 Å", "Zn": "8 Ca (4 at 3.13, 2 at 3.18 and 2 at 3.19 Å)", "Ga": "8 Ca at 3.12 to 3.19 Å"}, "shortest_distances_of_other_pairs_Å": {"Zn–Ga": 3.66}, "lowest_mixture_of_other_formulas": [{"formula": "Ca28Ga11", "space_group": "Imm2", "share_of_atoms": 0.686, "formation_energy_eV_per_atom": -0.362, "structure_is_from": "the Materials Project"}, {"formula": "CaZn2", "space_group": "Imma", "share_of_atoms": 0.3, "formation_energy_eV_per_atom": -0.318, "structure_is_from": "the Materials Project"}, {"formula": "Ca8Ga7", "space_group": "P2_13", "share_of_atoms": 0.014, "formation_energy_eV_per_atom": -0.519, "structure_is_by_analogy": true}], "energy_above_that_mixture_meV_per_atom": 31}, "structure": {"cell": {"a": 5.211, "b": 20.459, "c": 5.216}, "sites": [["Ca", "4c", 0, 0.0759, 0.25], ["Ca", "4c", 0, 0.2497, 0.25], ["Ca", "4c", 0, 0.4236, 0.25], ["Zn", "4c", 0, 0.6608, 0.25], ["Ga", "4c", 0, 0.8395, 0.25]], "relaxed_in": "r²SCAN", "before_relaxation": {"source": "a calculated one from the Alexandria database", "space_group": "Cmcm", "cell": {"a": 5.243, "b": 20.407, "c": 5.242}, "sites": [["Ca", "4c", 0, 0.0738, 0.25], ["Ca", "4c", 0, 0.2496, 0.25], ["Ca", "4c", 0, 0.4254, 0.25], ["Zn", "4c", 0, 0.6601, 0.25], ["Ga", "4c", 0, 0.8408, 0.25]]}}, "notes_on_the_results": {"notes": ["The relaxed crystal is itself among the listed phases, one from Alexandria.", "No moments survive from a start with parallel spins."]}, "run_times": {"relaxation_and_ground_state": ["The learned potential PET-MAD, first guess at the structure, which DFT may not use (10 atoms): 17 s on 4 vCPUs (AMD EPYC).", "r²SCAN single point, 3 runs (10 atoms): from 11 s (128 k-points, light settings) to 25 s (36 k-points, spin-polarised) on 4 vCPUs (AMD EPYC), summing to 56 s.", "r²SCAN relaxation, 2 runs (10 atoms): 13 s (320 k-points, 4 steps) and 14 s (144 k-points, 5 steps) on 16 vCPUs (AMD EPYC).", "r²SCAN single point with band energies (10 atoms, 160 k-points, bands at 152 k-points): 12 s on 16 vCPUs (AMD EPYC).", "Together these used 15 vCPU-minutes."]}}